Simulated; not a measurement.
{"formula": "GePH", "space_group": "Cmc2_1", "property": "spin–orbit splittings at the band edges", "method": {"name": "r²SCAN with spin–orbit coupling", "program": "dft", "known_error": "In our tests on 11 semiconductors with no atom heavier than tellurium, r²SCAN's split-off energies were typically 5% under the measured ones (in Carrier and Wei, arXiv:cond-mat/0403409), while its gaps are usually too narrow, and its spin splittings have had only one test against measurement (Sakano et al., arXiv:1205.3005)."}, "notes": ["The bands, and so the gap, were made self-consistent with spin–orbit coupling, with no atom moved.", "Coordinates of k are in the reciprocal axes of the conventional cell.", "The remaining notes are on the crystal's structure and ground state.", "The gap in r²SCAN+rVV10 is typically 20 to 30% too narrow, by our tests."], "structure": {"cell": {"a": 3.669, "b": 11.372, "c": 4.955}, "sites": [["Ge", "4a", 0, 0.1241, 0], ["P", "4a", 0, 0.3154, 0.2179], ["H", "4a", 0, 0.4046, 0.0173]], "relaxed_in": "r²SCAN+rVV10", "starting_structure": "a calculated one from the Alexandria database"}, "values": {"r²SCAN_gap_without_the_coupling_eV": 1.58, "r²SCAN_gap_with_the_coupling_eV": 1.57, "valence_top_at": "near k = (0.06, 0.5, 0)", "conduction_bottom_at": "Γ", "valence_spin_splitting_meV": 26, "conduction_spin_splitting_meV": 0, "conduction_spin_splitting_coefficient_α_eV_Å": 0.1}, "ground_state": {"method": "r²SCAN+rVV10", "program": "dft", "energy_above_hull_meV_per_atom": 72, "magnetic_order": "none"}, "notes_on_the_results": {"notes": ["Without the coupling, neither edge is a threefold level that lies clear of the other bands, so no split-off energy is given.", "Spins at the valence edge: the band's two branches lie 26 meV apart, with their spins roughly along [1 0 0]. The edge is a valley away from the k-points at which time reversal makes them meet, so it has no linear coefficient. Of such points the band comes nearest to the edge at Γ, 141 meV lower, near which its branches part by 2αk, with α of 0.06 eV Å along [0 1 0], under 0.05 along [1 0 0], and next to nothing at right angles to both.", "Spins at the conduction edge: the band's two branches lie within 1 meV of each other. Near Γ they part by 2αk, with a linear coefficient α of 0.10 eV Å along [1 0 0] and next to nothing across it. The spins keep mostly to one axis, along [0 1 0]. Their component along it makes up 96% of their squared length, with each direction of k weighted by its splitting squared. Rashba's pattern makes up 30% of the spins' squared length, with the same weights."]}, "run_times": {"this_property": ["r²SCAN single point, 2 runs (6 atoms): 7 s (96 k-points) and 10 s (420 k-points) on 4 vCPUs (Intel Xeon).", "r²SCAN single point with band energies, 4 runs (6 atoms, 96 k-points): from 7 s (bands at 18 k-points) to 12 s (bands at 116 k-points) on 4 vCPUs (Intel Xeon), summing to 33 s.", "r²SCAN+SOC single point with band energies (6 atoms, 96 k-points, with a search for the band edges over many further k-points): 8 s on 16 vCPUs (AMD EPYC).", "Together these used 5.5 vCPU-minutes."]}}